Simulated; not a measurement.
{"film": "amorphous Ga–Zn oxide (Ga:Zn = 5:1)", "defect": "one N in place of an O", "series": "N atoms in place of O in amorphous Ga–Zn oxide (Ga:Zn = 5:1), from site to site", "method": "Plane-wave PAW DFT in our DFT code, at the one k-point (¼, ¼, ¼) and at the film's own fixed lattice. r²SCAN found the structures, with the middle of a smooth cutoff at 330 eV in the searches and then at 540 eV. HSE06, DD-PBE0 and HISS are single points at those structures, at 510 eV. DD-PBE0 has 1/ε∞ = 0.309 of exact exchange, by the film's calculated ε∞, and HISS is a double range-separated hybrid. An even number of electrons was relaxed without spin, and then tested for a lower magnetic state in r²SCAN, but not in the hybrids. \"HSE06, relaxed\" is no single point, but has each structure converged again in HSE06. At each charge DFT relaxed starting structures about the site. Where a first round of those gave a form of the wanted sort, with an even number of electrons, a learned potential proposed more. The lowest form of that sort was taken, which needn't be the lowest in the cell. Where hops were searched, it then settled, step by step, into any lower minimum that it reaches with its charge kept, either over less than 0.2 eV or, if that minimum is no hop away, by a way no higher than its lowest hop. The film wasn't annealed about it. At −1 it's the ion N³⁻ at the chosen O's site, or within 2.5 Å of it. At 0 that N has one hole, and at +1 it's bonded to a neighbouring O, wherever the two then lie. A lone N with two holes, or one that is bonded to several O, wasn't searched. A single hole counts as trapped if two atoms have at least 0.45 of its spin in r²SCAN, by Hirshfeld's moments. r²SCAN tends to spread a hole, and to distort the film too little about it. It may find none where a hybrid would, and the hybrids' single points may bind one too weakly. That, or a missed form, would make the correlation energy U too low. A formation energy has the Fermi level at the same method's conduction edge, counts N from ½N₂ and O from ½O₂ at rest, and has Kumagai and Oba's correction for a charge's images. A level (q/q′) is the Fermi level at which those charges' lowest forms tie. Unless they say otherwise, levels are counted from the same method's conduction edge in the perfect cell, with its atoms at rest, so a positive one is in the band. The valence edge is that cell's highest filled level, and a level under it means that the holes would rather be in the band. Two charges' forms may lie at different places, and what is calculated from both then includes the energy of that move. The edges are from a 2×2×2 mesh through Γ. Electrons that spread over more than a quarter of the atoms are the band's, and give no value. Atoms' charges and spins, lengths and harmonic wavenumbers are r²SCAN's, the last with all but the defect's own atoms held. A free energy adds the ideal gases, those atoms' modes and an O₂'s spin states, less the chosen O's three modes for each O of the film that those atoms include or replace, and no other change in the film's vibrations or edges. To see whether the glass itself had relaxed, each of r²SCAN's forms was undone and relaxed, which can miss a gain. A form one hop away wasn't, and may include one. It's the end of a hop that was recorded, and others may end lower. In, Ga and Zn count as bonded to O, F or N within 2.65, 2.35 and 2.5 Å, and to Cl within 0.35 more. Two anions are bonded within 2.1 Å, or 2.3 with Cl. A metal's count of O leaves out an added O₂. Its bond to O is broken or made if it passes that length by 0.15 Å on both sides. Coordinates are in Å from the middle of the defect's anions, or from the O that has most of a lone hole, as are a form's distances to the chosen site and to other forms. The film's change leaves out any atom that is added or taken out, with its bonds.", "film's_making": "The film is modelled by 8 cubic, periodic and stoichiometric cells of 174 atoms, with no surface and no hydrogen of their own. A learned potential cooled each from a melt, at 10 K/ps from 1,900 to 700 K, at no pressure. r²SCAN relaxed the cells to zero pressure, though a cube keeps a shear stress of about 1 GPa, and aged them: it put a vacancy (neutral, and +2) or a proton at each O, or a hydride beside each metal atom, relaxed, undid that and relaxed again, and kept any form that was over 0.04 eV lower with no O–O or metal–metal bond. A wider search can still find lower ones. A sputtered or ALD film isn't made so, and its structure may differ.", "known_errors": "At 30 sites of ten such defects in three compositions, r²SCAN's search was repeated with up to twice the starts and other random shakes. Of their 55 forms, 51 kept their energy within 0.05 eV. The other four differed by 0.3 to 0.5 eV (20 to 35% of r²SCAN's mean gap), two each way, so a search can miss a lower form. In cells four times as large, relaxed again in r²SCAN at the lower cutoff and with no new search, 55 formation energies moved by 0.13 eV, and 39 levels by 0.12 (root mean squares; both about 9% of that gap). Those of charged added O, of two holes and of two trapped electrons moved by up to 0.5. At the same structures, 16 r²SCAN levels differed in VASP by 0.04 eV, and 47 formation energies by 0.08 (root mean squares; 3 and 6% of that gap). From each method's conduction edge, 27 two-electron levels of added O, and of N, F or Cl in an O's place, lay on average 0.60 eV higher in r²SCAN than in the RPA with G₀W₀'s edge, and 0.42 higher in HSE06 (20 and 14% of G₀W₀'s gap). DD-PBE0's and HISS's differed from the RPA's by 2 and 4% of it (root mean squares).", "lab_check": "No energy or level of this defect in an amorphous film was compared with a measurement, so those and their trends with composition are unchecked. In crystals, the enthalpies of making Zn₃N₂, GaN and InN from their metals' oxides and N₂, with O₂ given off, were compared with measured ones, at 298 K and with r²SCAN's harmonic modes. HSE06's were 8% too low (0.39 eV for each N; a root mean square), which misses our bar of 0.2 eV, DD-PBE0's 8%, r²SCAN's 6% and HISS's 3%. HSE06's changes between metals were off by 22% of the measured changes, within our bar of 50%. In crystalline ZnO, the (0/−1) level's depth under the conduction edge was compared with a measured optical threshold. HSE06's was 45% too shallow (0.95 eV), which misses our bar of 0.3 eV, r²SCAN's 72%, DD-PBE0's 30% and HISS's 27%, though a threshold can overstate a level's depth. There HSE06 puts most of the neutral form's hole on N, as is observed. The level's change between oxides is unchecked. HSE06's gap of amorphous InGaZnO₄ is 21% under measured ones, and DD-PBE0's and HISS's are 8 to 9% over.", "cell": {"atoms": "Ga60 Zn12 O102", "side_Å": 12.78, "film's_density_g/cm³": 5.2}, "site": "cell 6, site 141 (Ga2Zn), an O that was chosen at random, apart from its cell's others", "that_O_in_the_perfect_film": {"its_metals_(and_how_many_O_each_has)": "Ga at 1.81 Å (4 O), Ga at 1.84 Å (4 O), Zn at 2.08 Å (5 O)", "Bader_charge_e": -1.32, "electron's_potential_energy_over_the_mean_at_O_eV": 0.04, "atoms_within_3.5_Å_of_it_xyz": "O 0.00 0.00 0.00; Ga -1.37 1.14 -0.35; Ga -0.47 -1.40 1.09; Zn 2.00 0.55 -0.17; O 2.27 -1.37 -0.63; O 0.19 -0.91 2.70; Ga 0.90 -2.27 -1.49; O 1.45 2.18 -1.18; O -0.03 -2.88 0.03; O -2.87 0.31 0.35; O -1.48 1.37 -2.16; O -0.52 -1.60 -2.51; Ga -0.41 0.14 -3.10; O -1.69 2.57 0.72; O -2.22 -1.91 1.39; O 1.39 0.34 -3.09; O 2.75 1.09 1.70"}, "cell's_gap_eV": {"r²SCAN": 2.15, "HSE06": 3.37, "DD-PBE0": 4.68, "HISS": 4.33, "HSE06, relaxed": 3.42}, "calculated_static_permittivity_in_the_correction": 11.0, "charges": [{"charge": "+1", "starting_structures": "33, of which 3 shared their charge with a band, or had no bond to hold it", "it_is": "N bonded to an O", "bonds": ["O–N at 1.513 Å"], "its_anions": [{"atom": "O", "its_metals_(and_how_many_O_each_has)": "Ga at 1.85 Å (4 O), Zn at 1.95 Å (4 O)", "Bader_charge_e": -0.88}, {"atom": "N", "its_metals_(and_how_many_O_each_has)": "Ga at 1.89 Å (3 O), Ga at 1.90 Å (3 O), Zn at 2.18 Å (4 O)", "Bader_charge_e": -0.95}], "from_the_chosen_site_Å": 0.92, "film's_change": {"furthest_move": "O by 1.17 Å", "move_over_0.5_Å": "1 O and 1 Ga", "bonds_broken": "1 Ga–O", "bonds_made": "1 Ga–O"}, "atoms_within_3.5_Å_xyz": "O 0.52 -0.32 -0.44; N -0.52 0.32 0.44; Zn 1.45 1.24 0.29; Ga -1.26 -1.08 1.48; Ga -0.08 -1.88 -1.23; Ga -1.90 1.50 -0.11; O -0.87 -2.54 0.32; O 0.76 2.68 -0.89; O -1.37 -1.17 -2.33; O 0.62 0.87 -2.92; Ga -1.16 0.57 -2.89; O -0.72 -0.62 3.14; O -2.16 1.82 -1.90; O 2.30 -0.98 2.36; O 2.19 1.80 2.03", "its_own_atoms'_wavenumbers_cm⁻¹": [861, 698, 630, 362, 322, 223], "highest_filled_Kohn–Sham_level,_where_it's_over_the_valence_edge_and_lies_at_the_defect,_from_the_conduction_edge_eV": {"r²SCAN": -1.77, "HSE06": -2.87, "DD-PBE0": -4.15, "HISS": -3.81, "HSE06, relaxed": -2.77}, "formation_energy_eV": {"r²SCAN": 6.37, "HSE06": 6.53, "DD-PBE0": 7.13, "HISS": 7.17, "HSE06, relaxed": 6.55}, "of_which_the_images'_correction_in_r²SCAN_eV": 0.1, "to_add_for_a_free_energy_eV": {"against": "1 bar of N₂ and 0.2 bar of O₂"}}, {"charge": "0", "starting_structures": "8, of which 1 shared their charge with a band, or had no bond to hold it", "its_anions": [{"atom": "N", "its_metals_(and_how_many_O_each_has)": "Ga at 1.87 Å (3 O), Ga at 1.89 Å (3 O), Zn at 2.01 Å (4 O)", "Bader_charge_e": -1.16, "spin": 0.77}], "atoms_with_at_least_0.1_of_the_hole's_spin": [{"atom": "N", "its_metals_(and_how_many_O_each_has)": "Ga at 1.87 Å (3 O), Ga at 1.89 Å (3 O), Zn at 2.01 Å (4 O)", "Bader_charge_e": -1.16, "spin": 0.77, "is_the_defect's_own_atom": true}], "from_the_chosen_site_Å": 0.16, "film's_change": {"furthest_move": "O by 0.09 Å"}, "atoms_within_3.5_Å_xyz": "N 0.00 0.00 0.00; Ga -1.47 1.06 -0.47; Ga -0.54 -1.53 0.97; Zn 1.93 0.47 -0.31; O 2.21 -1.48 -0.83; O 0.08 -1.04 2.61; O 1.45 2.14 -1.35; O -2.99 0.24 0.22; O -0.10 -3.00 -0.12; Ga 0.84 -2.40 -1.65; O -1.57 1.30 -2.28; O -0.61 -1.63 -2.56; O -1.82 2.49 0.59; Ga -0.49 0.08 -3.23; O -2.29 -2.01 1.25; O 2.71 1.04 1.57", "formation_energy_eV": {"r²SCAN": 4.62, "HSE06": 4.72, "DD-PBE0": 4.72, "HISS": 4.78, "HSE06, relaxed": 4.72}}, {"charge": "−1", "starting_structures": "20", "it_is": "a nitride ion", "its_anions": [{"atom": "N", "its_metals_(and_how_many_O_each_has)": "Ga at 1.85 Å (3 O), Ga at 1.87 Å (3 O), Zn at 2.02 Å (4 O), Ga at 2.15 Å (4 O)", "Bader_charge_e": -1.63}], "from_the_chosen_site_Å": 0.34, "film's_change": {"furthest_move": "Zn by 0.38 Å"}, "atoms_within_3.5_Å_xyz": "N 0.00 0.00 0.00; Ga -1.36 1.26 -0.16; Ga -0.60 -1.16 1.34; Zn 1.86 0.77 0.10; Ga 0.71 -1.72 -1.07; O 2.41 -1.14 -0.44; O -0.10 -2.73 0.36; O -0.64 -1.42 -2.43; Ga -0.56 0.35 -2.88; O 1.36 2.44 -0.98; O -1.62 1.60 -1.97; O 0.06 -0.68 2.96; O -2.96 0.54 0.53; O 1.24 0.59 -2.90; O -2.34 -1.66 1.65; O -1.74 2.72 0.89", "its_own_atoms'_wavenumbers_cm⁻¹": [724, 638, 407], "highest_filled_Kohn–Sham_level,_where_it's_over_the_valence_edge_and_lies_at_the_defect,_from_the_conduction_edge_eV": {"r²SCAN": -1.36, "HSE06": -2.45, "DD-PBE0": -3.71, "HISS": -3.3, "HSE06, relaxed": -2.5}, "formation_energy_eV": {"r²SCAN": 3.55, "HSE06": 3.24, "DD-PBE0": 2.73, "HISS": 2.99, "HSE06, relaxed": 3.21}, "of_which_the_images'_correction_in_r²SCAN_eV": 0.13, "to_add_for_a_free_energy_eV": {"against": "1 bar of N₂ and 0.2 bar of O₂", "100 °C": -0.05}}], "between_the_charges'_forms_in_r²SCAN_Å": {"+1 and 0": 1.0, "+1 and −1": 0.7, "0 and −1": 0.5}, "levels_from_the_conduction_edge_eV": {"(+1/−1)": {"r²SCAN": -1.41, "HSE06": -1.65, "DD-PBE0": -2.2, "HISS": -2.09, "HSE06, relaxed": -1.67}, "(+1/0)": {"r²SCAN": -1.74, "HSE06": -1.81, "DD-PBE0": -2.4, "HISS": -2.39, "HSE06, relaxed": -1.83}, "(0/−1)": {"r²SCAN": -1.07, "HSE06": -1.48, "DD-PBE0": -2.0, "HISS": -1.79, "HSE06, relaxed": -1.5}}, "those_levels_over_the_valence_edge_eV": {"(+1/−1)": {"r²SCAN": 0.75, "HSE06": 1.73, "DD-PBE0": 2.48, "HISS": 2.24, "HSE06, relaxed": 1.75}, "(+1/0)": {"r²SCAN": 0.41, "HSE06": 1.56, "DD-PBE0": 2.28, "HISS": 1.94, "HSE06, relaxed": 1.58}, "(0/−1)": {"r²SCAN": 1.08, "HSE06": 1.89, "DD-PBE0": 2.68, "HISS": 2.54, "HSE06, relaxed": 1.91}}, "correlation_energy_U,_the_second_electron's_level_less_the_first's_eV": {"r²SCAN": 0.67, "HSE06": 0.34, "DD-PBE0": 0.41, "HISS": 0.6, "HSE06, relaxed": 0.33}, "stablest_of_these_charges_at_the_conduction_edge,_before_any_hop": {"r²SCAN": "−1", "HSE06": "−1", "DD-PBE0": "−1", "HISS": "−1", "HSE06, relaxed": "−1"}, "those_methods_agree_on_it": true, "formation_energy_of_this_site's_bare_vacancy,_before_any_settling_elsewhere,_by_charge_eV": {"+2": {"r²SCAN": 4.64, "HSE06": 4.92, "DD-PBE0": 6.0, "HISS": 5.78, "HSE06, relaxed": 4.96}, "0": {"r²SCAN": 3.7, "HSE06": 3.55, "DD-PBE0": 3.68, "HISS": 3.99, "HSE06, relaxed": 3.55}}, "energy_of_filling_it_from_½N₂,_with_electrons_at_the_conduction_edge_eV": {"from charge 0 to −1": {"r²SCAN": -0.15, "HSE06": -0.31, "DD-PBE0": -0.96, "HISS": -1.0, "HSE06, relaxed": -0.33}, "from charge +2 to −1": {"r²SCAN": -1.08, "HSE06": -1.68, "DD-PBE0": -3.27, "HISS": -2.79, "HSE06, relaxed": -1.75}}, "note_on_the_runs": "A run of rough relaxations has up to four, with the time of all and the steps of the longest.", "run_times": ["rough r²SCAN relaxations of a search, in our DFT code, 27 runs (174 atoms): 75 to 1,784 s each on 4 vCPUs (AMD EPYC, Intel Xeon).", "relaxations with a learned potential, and not DFT, 2 runs (174 atoms): 6 to 7 s each on one shared H100.", "r²SCAN relaxation and single point, in our DFT code, 4 runs (174 atoms): 192 to 545 s each on 8 vCPUs (AMD EPYC, Intel Xeon).", "single points in HSE06, DD-PBE0, HISS, with the search for lower states, in our DFT code, 4 runs (174 atoms): 50 to 94 s each on one H100.", "HSE06 relaxation and single point, in our DFT code, 4 runs (174 atoms): 21 to 46 s each on one H100.", "r²SCAN force constants by finite differences, in our DFT code, 3 runs (174 atoms): 159 to 1,536 s each on 8 vCPUs (AMD EPYC, Intel Xeon).", "the molecule N₂ in each method, with its modes, in our DFT code (2 atoms): 217 s on 8 vCPUs (AMD EPYC).", "the molecule O₂ in each method, in our DFT code (2 atoms): 44 s on one H200.", "single points in r²SCAN, HSE06, DD-PBE0, HISS, with the search for lower states, in our DFT code (174 atoms): 133 s on one H100.", "single points in HSE06, with the search for lower states, in our DFT code (174 atoms): 40 s on one H100."]}